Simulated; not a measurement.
{"material": "TaGe₂ on ZnS(110)", "family": "semiconductors under one contact", "design": {"semiconductor": "ZnS", "face": "(110)", "contact": "TaGe2"}, "name": "TaGe₂ on ZnS(110)", "semiconductor": "ZnS", "semiconductor_face": "(110)", "contact": "TaGe2", "contact_structure": "CrSi₂ type", "contact_space_group": "P6_222", "spin": "none, so any magnetic order is left out", "terminating_element": null, "segregated_element": null, "method": "Periodic cells of alternating semiconductor and contact, each with two interfaces and its own orientation of the contact, which takes the strain. The learned potential PET-MAD chose each cell's endings and arrangement. Our DFT code then relaxed all but the semiconductor's middle in r²SCAN (PAW, 480 eV). A barrier joins r²SCAN's Fermi level to the bulk's HSE06 band edges through the electrostatic potential in that middle, with spin–orbit coupling in the valence edge. It and the interface energy are means of the cell's two interfaces. The interface energy is against the bulk semiconductor and the strained contact, whose strain energy is the learned potential's, at the chemical potentials given, which are in the middle of any range that is left free, and against the pure element for any added atoms. That with no reservoir has each cell at the potentials that favour it least, of those that the two crystals allow. A relaxation has settled once its forces are under 0.12 eV/Å and the next step promises under 0.03 eV, or once they are under 0.35 eV/Å and two steps have gained under 0.03 eV.", "check_against_measurements": {"summary": "The calculated electron barriers were compared with 84 published values, for cleanly laid metals and a few silicides on 16 semiconductors, and their difference between two semiconductors under one contact was 0.42 eV off (root mean square), or 0.38 eV without two partly finished cases. Diamond, SiC, GaN and ZnO were then set aside, as their barriers had been 0.6 to 1.2 eV off in separate checks of changing the contact, and on the other eleven it was 0.30 eV off, against 0.58 eV for predicting none, with barriers that were 0.16 eV too low on average, and nearly 0.4 eV on ZnS, ZnTe and CdTe. The difference between two contacts on one III–V crystal was worse than predicting none, and so was that between two nitrides or other such compounds on Si or Ge. On Ge, counting a later comparison, six of the seven contacts that were calculated under 0.35 eV measure 0.49 to 0.60. The ordered alloys, InAs, GaSb, AlSb, AlP, BP, BAs, BeTe, CdSe, the polar faces of CdS, compound contacts on any of these but Si and Ge, hole barriers, interface energies and the effect of changing the face are unchecked.", "properties": {"electron barrier": {"bar": "missed, with an error in a change of 0.42 eV, against a bar of 0.40 and 1.50 for predicting no change, once two partly finished cases are counted", "least_change_taken_as_resolved": "0.45 eV"}}, "failed": {"a barrier's change between two contacts on one III–V crystal": "an error in a change of 0.22 eV, against a bar of 0.40 and 0.17 for predicting no change", "a barrier's change between two nitrides or other such compounds on Si or Ge": "an error in a change of 0.36 eV, against a bar of 0.40 and 0.26 for predicting no change"}}, "notes": ["with one cell, the barrier is that of the arrangement found, and another search could give a different one", "every interface is clean and at 0 K; the search lets the outer 3 to 4 Å of each crystal mix, which for a reactive metal can take up most or all of the contact, as that may be only 11 Å thick", "the search is short and can miss the lowest arrangement, and the barriers have no image lowering or band bending", "the k-mesh is shifted to leave out the zone's centre, so states at a band's very edge aren't sampled; a negative barrier means that the Fermi level lies in the band, and its size is rough", "VASP supplied the band edges' small steps from the k-mesh to the true extrema, and the spin–orbit shift"], "caution": "Some of these results are doubtful; see the notes after them.", "electron_barrier_eV": 1.7, "hole_barrier_eV": 1.66, "hse06_band_gap_eV": 3.36, "interface_energy_J_per_m2": 1.09, "interface_energy_with_no_reservoir_J_per_m2": 1.78, "values_are": "means over the cells", "cells_without_a_result": 0, "barrier_standard_error_eV": 0.24, "barrier_standard_error_is": "from the difference between a cell's two interfaces", "chemical_potentials_against_the_elements_eV": {"Zn": -0.98, "S": -0.98, "Ta": -0.3, "Ge": -0.15}, "cells": [{"contact_face": "(10-10)", "contact_strains_percent": [-2.2, -6.1], "area_angstrom2": 61.6, "formula": "Ge31S41Ta17Zn36", "electron_barrier_eV": 1.7, "hole_barrier_eV": 1.66, "interface_energy_J_per_m2": 1.09, "rough_electron_barriers_at_the_semiconductors_upper_and_lower_faces_from_the_field_in_its_middle_eV": [1.94, 1.47], "k_mesh": [4, 4, 1], "largest_force_eV_per_angstrom": 0.098, "relaxation_settled": true, "thickest_mixed_layer_angstrom": 0.6, "contact_atoms": 48, "contact_atoms_over_3.6_angstrom_from_the_semiconductors": 27, "structure_from_the_learned_potential": {"lattice_angstrom": [[3.81, 5.388, 0.0], [-7.62, 5.388, 0.0], [-2.642, 3.643, 37.873]], "species": ["Ta", "Ta", "Ge", "Ge", "Ge", "Ge", "Ge", "Ta", "Ta", "Ta", "Ta", "Ge", "Ge", "S", "S", "S", "S", "Zn", "S", "S", "Zn", "S", "Zn", "Zn", "Zn", "Zn", "S", "Zn", "S", "S", "S", "S", "S", "Zn", "Zn", "Zn", "S", "S", "S", "Zn", "Zn", "Zn", "S", "S", "S", "Zn", "Zn", "Zn", "S", "S", "S", "Zn", "Zn", "Zn", "S", "S", "S", "Zn", "Zn", "Zn", "S", "S", "S", "Zn", "Zn", "Zn", "S", "S", "S", "Zn", "Zn", "Zn", "S", "S", "S", "Zn", "Zn", "Zn", "Zn", "Zn", "S", "Zn", "S", "S", "S", "S", "Zn", "Zn", "S", "Ta", "S", "Ge", "Ge", "Ge", "Ge", "Ge", "Ge", "Ta", "Ta", "Ta", "Ta", "Ge", "Ge", "Ge", "Ge", "Ge", "Ge", "Ta", "Ta", "Ge", "Ge", "Ge", "Ge", "Ge", "Ge", "Ta", "Ta", "Ta", "Ta", "Ge", "Ge", "Ge", "Ge", "Ge", "Ge"], "cartesian_positions_angstrom": [[-3.411, 3.28, -16.055], [-7.175, 5.964, -15.998], [-3.128, 5.733, -15.366], [-3.672, 8.899, -15.27], [0.203, 6.291, -15.108], [0.546, 2.944, -14.989], [-5.265, 4.571, -14.424], [-4.877, 7.053, -13.881], [-1.201, 4.575, -13.835], [1.987, 4.775, -13.761], [-1.889, 7.47, -13.734], [-2.325, 2.258, -13.4], [0.185, 0.924, -13.23], [-3.067, 5.716, -12.494], [-4.13, 8.753, -12.214], [-0.323, 7.926, -12.019], [0.314, 4.475, -11.828], [1.361, 2.419, -11.476], [-1.841, 1.481, -9.657], [-1.909, 6.842, -9.558], [0.034, 5.62, -9.633], [-5.78, 6.706, -9.512], [-3.736, 5.656, -9.222], [3.679, 5.621, -9.053], [-1.87, 2.714, -7.711], [-1.862, 8.013, -7.622], [0.004, 4.124, -7.737], [1.835, 2.739, -7.604], [-3.815, 4.036, -7.625], [-3.81, 9.355, -7.552], [-1.895, 6.721, -5.689], [-5.727, 6.734, -5.731], [-1.905, 1.384, -5.752], [-3.804, 5.384, -5.704], [-7.646, 5.4, -5.68], [0.019, 5.374, -5.75], [-3.81, 4.041, -3.81], [-3.81, 9.429, -3.81], [0.0, 4.041, -3.81], [-1.905, 8.082, -3.81], [-5.715, 8.082, -3.81], [-1.905, 2.694, -3.81], [-1.905, 6.735, -1.905], [-5.715, 6.735, -1.905], [-1.905, 1.347, -1.905], [-3.81, 5.388, -1.905], [-3.81, 10.776, -1.905], [0.0, 5.388, -1.905], [-3.81, 4.041, 0.0], [-3.81, 9.429, 0.0], [0.0, 4.041, 0.0], [-1.905, 8.082, 0.0], [-5.715, 8.082, 0.0], [-1.905, 2.694, 0.0], [-1.905, 6.735, 1.905], [-5.715, 6.735, 1.905], [-1.905, 1.347, 1.905], [-3.81, 5.388, 1.905], [-7.62, 5.388, 1.905], [0.0, 5.388, 1.905], [-3.81, 4.041, 3.81], [-3.81, 9.429, 3.81], [0.0, 4.041, 3.81], [-1.905, 8.082, 3.81], [-5.715, 8.082, 3.81], [-1.905, 2.694, 3.81], [-1.901, 6.742, 5.701], [-5.707, 6.732, 5.718], [-1.917, 1.351, 5.73], [-3.797, 5.388, 5.715], [-7.633, 5.398, 5.727], [0.001, 5.381, 5.721], [-0.034, 3.989, 7.591], [-3.782, 4.049, 7.621], [-3.804, 9.456, 7.655], [-1.894, 8.139, 7.567], [-5.715, 8.111, 7.601], [-1.918, 2.582, 7.746], [0.052, 5.406, 9.407], [-3.807, 5.474, 9.448], [-1.866, 6.733, 9.421], [3.766, 5.466, 9.548], [-5.727, 6.806, 9.554], [1.874, 6.715, 9.674], [-0.27, 4.01, 11.339], [-3.842, 4.195, 11.384], [-1.749, 7.963, 11.329], [1.828, 2.798, 11.426], [-3.674, 9.34, 11.483], [-1.985, 4.3, 12.886], [1.714, 5.334, 13.494], [-6.043, 6.961, 13.581], [-1.826, 6.779, 13.604], [1.02, 7.421, 13.626], [-2.84, 9.87, 13.72], [-4.024, 5.548, 14.485], [-0.379, 2.923, 14.579], [-0.722, 8.49, 15.374], [0.015, 5.416, 15.362], [3.166, 5.838, 15.426], [-3.728, 8.02, 15.439], [-2.241, 4.251, 16.121], [-5.993, 6.934, 16.219], [-1.88, 6.68, 16.832], [1.902, 3.982, 16.707], [-2.549, 9.882, 16.814], [1.248, 7.199, 16.789], [-4.117, 5.591, 17.568], [-0.324, 2.891, 17.525], [-3.834, 8.08, 18.247], [-0.002, 5.369, 18.218], [-0.617, 8.499, 18.25], [3.177, 5.796, 18.235], [-6.032, 6.932, 18.992], [-2.217, 4.24, 18.982], [-2.556, 9.816, 19.708], [1.233, 7.122, 19.707], [1.919, 4.045, 19.692], [-1.877, 6.754, 19.695], [-4.109, 5.565, 20.572], [-0.326, 2.891, 20.526], [-3.758, 8.026, 21.253], [-0.015, 5.388, 21.192], [3.16, 5.788, 21.166], [-0.684, 8.494, 21.307]]}, "structure_relaxed_in_r2scan": {"lattice_angstrom": [[3.81, 5.388, 0.0], [-7.62, 5.388, 0.0], [-2.553, 3.699, 37.964]], "species": ["Ta", "Ta", "Ge", "Ge", "Ge", "Ge", "Ge", "Ta", "Ta", "Ta", "Ta", "Ge", "Ge", "S", "S", "S", "S", "Zn", "S", "S", "Zn", "S", "Zn", "Zn", "Zn", "Zn", "S", "Zn", "S", "S", "S", "S", "S", "Zn", "Zn", "Zn", "S", "S", "S", "Zn", "Zn", "Zn", "S", "S", "S", "Zn", "Zn", "Zn", "S", "S", "S", "Zn", "Zn", "Zn", "S", "S", "S", "Zn", "Zn", "Zn", "S", "S", "S", "Zn", "Zn", "Zn", "S", "S", "S", "Zn", "Zn", "Zn", "S", "S", "S", "Zn", "Zn", "Zn", "Zn", "Zn", "S", "Zn", "S", "S", "S", "S", "Zn", "Zn", "S", "Ta", "S", "Ge", "Ge", "Ge", "Ge", "Ge", "Ge", "Ta", "Ta", "Ta", "Ta", "Ge", "Ge", "Ge", "Ge", "Ge", "Ge", "Ta", "Ta", "Ge", "Ge", "Ge", "Ge", "Ge", "Ge", "Ta", "Ta", "Ta", "Ta", "Ge", "Ge", "Ge", "Ge", "Ge", "Ge"], "cartesian_positions_angstrom": [[-3.42, 3.277, -16.032], [-7.22, 5.968, -15.958], [-3.15, 5.766, -15.371], [-3.663, 8.886, -15.267], [0.181, 6.254, -15.121], [0.521, 2.994, -15.021], [-5.255, 4.597, -14.441], [-4.908, 7.136, -13.874], [-1.272, 4.621, -13.848], [1.968, 4.744, -13.744], [-1.872, 7.478, -13.725], [-2.309, 2.267, -13.494], [0.13, 0.98, -13.255], [-3.093, 5.735, -12.496], [-4.104, 8.772, -12.198], [-0.271, 7.864, -12.04], [0.273, 4.49, -11.826], [1.35, 2.446, -11.465], [-1.831, 1.479, -9.655], [-1.909, 6.843, -9.549], [0.038, 5.631, -9.622], [-5.781, 6.696, -9.512], [-3.736, 5.651, -9.223], [3.682, 5.605, -9.052], [-1.868, 2.709, -7.709], [-1.861, 8.021, -7.617], [0.006, 4.122, -7.73], [1.834, 2.734, -7.603], [-3.81, 4.034, -7.621], [-3.811, 9.353, -7.542], [-1.894, 6.721, -5.689], [-5.724, 6.732, -5.727], [-1.903, 1.382, -5.748], [-3.803, 5.386, -5.703], [-7.643, 5.403, -5.674], [0.019, 5.376, -5.746], [-3.81, 4.041, -3.81], [-3.81, 9.429, -3.81], [0.0, 4.041, -3.81], [-1.905, 8.082, -3.81], [-5.715, 8.082, -3.81], [-1.905, 2.694, -3.81], [-1.905, 6.735, -1.905], [-5.715, 6.735, -1.905], [-1.905, 1.347, -1.905], [-3.81, 5.388, -1.905], [-3.81, 10.776, -1.905], [0.0, 5.388, -1.905], [-3.81, 4.041, 0.0], [-3.81, 9.429, 0.0], [0.0, 4.041, 0.0], [-1.905, 8.082, 0.0], [-5.715, 8.082, 0.0], [-1.905, 2.694, 0.0], [-1.905, 6.735, 1.905], [-5.715, 6.735, 1.905], [-1.905, 1.347, 1.905], [-3.81, 5.388, 1.905], [-7.62, 5.388, 1.905], [0.0, 5.388, 1.905], [-3.81, 4.041, 3.81], [-3.81, 9.429, 3.81], [0.0, 4.041, 3.81], [-1.905, 8.082, 3.81], [-5.715, 8.082, 3.81], [-1.905, 2.694, 3.81], [-1.91, 6.739, 5.703], [-5.718, 6.728, 5.713], [-1.926, 1.35, 5.724], [-3.807, 5.384, 5.719], [-7.644, 5.398, 5.722], [-0.008, 5.381, 5.719], [-0.045, 3.993, 7.587], [-3.804, 4.044, 7.623], [-3.825, 9.448, 7.643], [-1.914, 8.133, 7.571], [-5.732, 8.103, 7.596], [-1.932, 2.592, 7.735], [0.034, 5.411, 9.415], [-3.824, 5.447, 9.475], [-1.894, 6.729, 9.426], [3.728, 5.467, 9.527], [-5.751, 6.779, 9.533], [1.856, 6.736, 9.662], [-0.248, 4.014, 11.338], [-3.871, 4.193, 11.429], [-1.766, 7.916, 11.372], [1.79, 2.747, 11.412], [-3.723, 9.313, 11.437], [-1.979, 4.335, 12.872], [1.729, 5.421, 13.493], [-6.042, 6.904, 13.575], [-1.742, 6.788, 13.642], [1.145, 7.501, 13.755], [-3.054, 9.887, 13.656], [-3.96, 5.613, 14.536], [-0.326, 2.998, 14.599], [-0.651, 8.537, 15.432], [0.102, 5.46, 15.42], [3.177, 5.934, 15.488], [-3.634, 8.076, 15.47], [-2.163, 4.311, 16.202], [-5.94, 6.99, 16.277], [-1.809, 6.738, 16.895], [1.999, 4.038, 16.766], [-2.503, 9.952, 16.834], [1.287, 7.269, 16.873], [-4.063, 5.658, 17.644], [-0.249, 2.947, 17.553], [-3.763, 8.167, 18.3], [0.068, 5.416, 18.32], [-0.569, 8.562, 18.308], [3.248, 5.847, 18.312], [-5.974, 6.992, 19.053], [-2.151, 4.302, 19.038], [-2.47, 9.898, 19.82], [1.309, 7.199, 19.8], [1.977, 4.092, 19.789], [-1.828, 6.807, 19.784], [-4.04, 5.632, 20.668], [-0.262, 2.962, 20.679], [-3.688, 8.088, 21.331], [0.028, 5.46, 21.292], [3.218, 5.863, 21.263], [-0.622, 8.55, 21.386]]}}], "notes_on_the_results": {"notes": ["in cell 1 the two interfaces together are rich in the semiconductor's anions, as the search could choose among a face's endings and add atoms; a real contact with fewer to draw on could have another barrier", "the search could add or remove atoms at the chemical potentials given, as if from a reservoir, and the interface energy includes what that gained; had the two crystals been their only source, with pure elements left over, the same cells would give 1.78 J/m², or less if those elements reacted in turn", "the calculated gap is 0.2 to 0.4 eV narrower than the measured one"]}, "run_times": ["structure search with the learned potential PET-MAD (125 atoms): 885 s on 16 vCPUs (AMD EPYC).", "r²SCAN relaxation in our DFT code (125 atoms): 351 s on 16 vCPUs (AMD EPYC).", "r²SCAN single point in our DFT code (125 atoms): 821 s on 16 vCPUs (Intel Xeon)."]}